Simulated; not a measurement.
{"formula": "NdCu6O8Cl", "space_group": "Fm-3m", "property": "relaxed structure and formation energy", "method": {"name": "r²SCAN", "program": "our DFT code", "known_error": "On compounds of trivalent lanthanides with 4f in the core in our tests, it missed measured volumes by 1.5% and five formation enthalpies by 0.1 eV per atom on average. Its competing phases and elements may have used any of our builds. Put on one zero, their energies agreed within 0.13 meV per atom in nine of ten, but about one magnetic run in fifty ended in another state."}, "notes": ["A learned potential took the relaxation's first steps, and DFT finished it. No distortion of lower symmetry was looked for, except any that an order of spins or orbitals brings, so the crystal may be unstable against one.", "The hull is built from a list of measured and predicted phases of these elements, in the same method. Most of those were relaxed by a learned potential and then loosely by DFT, which in a few left the potential's cell as it was.", "The states at the Fermi level are averaged over about 0.1 eV.", "Our list of phases has no other structure of this formula, so none was compared.", "Nd is calculated as trivalent, with its 4f electrons held in the core, so their moment and levels are left out. Its PAW file is pslibrary's, regenerated with an added f projector that was set by agreement with VASP.", "Holding 4f in the core leaves false steps in formation energy from one lanthanide to the next. In our tests against measurement, and relative to La₂O₃, the sesquioxides in plain r²SCAN are bound too weakly by 0.4 eV for each Pr, 0.25 for Nd and 0.1 for Sm, and too strongly by up to 0.1 for Tb to Er and 0.2 for Tm. Gd's and Lu's, with 4f in the valence, are 0.15 and 0.2 too weak on that scale. The steps are smaller in alloys. The energy above the hull mostly cancels these steps. A frozen 4f shell overstates the lanthanides' contraction.", "Without a U, r²SCAN can turn an insulating oxide or halide with moments into a metal.", "r²SCAN can give a metal moments that are too large, or that the real one lacks, and can choose the wrong order."], "values": {"formation_energy_eV_per_atom": -1.206, "energy_above_hull_meV_per_atom": 27, "band_gap_eV": 0.0, "states_at_fermi_level_per_eV_per_atom": 0.11, "unenhanced_sommerfeld_coefficient_mJ_per_K2_per_mol_of_atoms": 0.27, "density_g_per_cm3": 5.73, "volume_Å3_per_atom": 12.47, "magnetic_order_without_4f_moments": "ferrimagnetic", "kind_of_order_is_decided_in_this_method": true, "net_moment_without_4f_moments_μB_per_formula_unit": 2.0, "dimensions_of_bonding": 3, "is_polar": false, "nearest_neighbours_Å": {"Cu–O": 1.92, "Nd–O": 2.37, "Cu–Cl": 3.28}, "neighbours": {"Nd": "8 O at 2.37 Å [NdO₈ cube]", "Cu": "4 O at 1.92 Å, 2 Nd at 3.28 Å, 8 Cu at 3.28 Å and 2 Cl at 3.28 Å", "Cl": "12 Cu at 3.28 Å", "O": "3 Cu at 1.92 Å and 1 Nd at 2.37 Å"}, "lowest_mixture_of_other_formulas": [{"formula": "Cu7O8Cl", "space_group": "Fm-3m", "share_of_atoms": 0.5, "formation_energy_eV_per_atom": -0.733, "structure_is_by_analogy": true}, {"formula": "NdCu2O4", "space_group": "C2/c", "share_of_atoms": 0.219, "formation_energy_eV_per_atom": -1.846, "structure_is_from": "the Materials Project"}, {"formula": "CuO", "space_group": "C2/c", "share_of_atoms": 0.188, "formation_energy_eV_per_atom": -0.771, "structure_is_from": "the Materials Project"}, {"formula": "NdOCl", "space_group": "P4/nmm", "share_of_atoms": 0.094, "formation_energy_eV_per_atom": -3.391, "structure_is_from": "the Materials Project"}], "energy_above_that_mixture_meV_per_atom": 27}, "structure": {"cell": {"a": 9.276}, "sites": [["Nd", "4a", 0, 0, 0], ["Cu", "24d", 0, 0.25, 0.25], ["Cl", "4b", 0.5, 0.5, 0.5], ["O", "32f", 0.1474, 0.1474, 0.1474]], "relaxed_in": "r²SCAN", "before_relaxation": {"source": "a calculated one, made by putting other elements into a structure from the Materials Project or the Crystallography Open Database and relaxing it with the learned potential PET-OMat", "space_group": "Fm-3m", "cell": {"a": 9.361}, "sites": [["Nd", "4a", 0, 0, 0], ["Cu", "24d", 0, 0.25, 0.25], ["Cl", "4b", 0.5, 0.5, 0.5], ["O", "32f", 0.147, 0.147, 0.147]]}}, "notes_on_the_results": {"notes": ["Through its 8 O, Nd shares edges with 12 Cu. Through its 2 Cl and 4 O, Cu shares edges with 2 Nd and 8 Cu, and corners with 14 Cu (Cu–Cl–Cu 90 to 180°).", "The formation energy is relative to double hcp Nd, fcc Cu, Cl₂ molecules and O₂ molecules.", "The relaxed crystal is itself among the listed phases, one built by analogy with a form of YCu₆ClO₈.", "In its magnetic order, a distortion strains the crystal by up to 0.4% and shifts atoms by up to 0.03 Å, which is averaged out in the structure that is given. Before that averaging, 5/6 of Cu has 4 O (2 at 1.91 and 2 at 1.92 Å) and 1/6 has 4 O at 1.95 Å.", "It has no gap, as the valence and conduction bands overlap, by at least 0.47 eV."]}, "run_times": {"relaxation_and_ground_state": ["The learned potential PET-OMat, first guess at the structure, which DFT may not use (16 atoms): 10 s on 4 vCPUs (AMD EPYC).", "Our DFT code, r²SCAN single point, 8 runs (16 atoms): from 6 s (5×5×5 k-mesh, light settings) to 22 s (5×5×5 k-mesh, spin-polarised, light settings) on 4 vCPUs (Intel Xeon), summing to 2.0 min.", "Our DFT code, r²SCAN single point, 7 runs (spin-polarised, light settings): from 11 s (16 atoms, 5×5×5 k-mesh) to 43 s (32 atoms, 64 k-points) on 16 vCPUs (Intel Xeon), summing to 3.6 min.", "Our DFT code, r²SCAN relaxation, 10 runs (spin-polarised): from 18 s (16 atoms, 432 k-points, 2 steps) to 2.6 min (32 atoms, 96 k-points, 6 steps) on 16 vCPUs (Intel Xeon), summing to 9.0 min.", "Our DFT code, r²SCAN single point with band energies, 4 runs (16 atoms, 432 k-points, spin-polarised): from 22 s (bands at 15 k-points) to 75 s (bands at 176 k-points) on 16 vCPUs (Intel Xeon), summing to 2.9 min.", "Together these used 4.3 vCPU-hours."]}}